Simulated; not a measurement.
{"material": "amorphous Ba₀.₉La₀.₁O₁.₀₅ on GaN", "family": "amorphous insulators on GaN and silicon carbide", "design": {"channel": "GaN", "host": "Ba", "guest": "La", "share": 0.1, "nitrogen": 0}, "what": "one periodic stack of amorphous Ba₀.₉La₀.₁O₁.₀₅ and GaN(0001), with two interfaces", "formula": "Ba41Ga120La4H18N120O56", "method": "Quenched from the melt with the learned potential PET-MAD, and partly relaxed in r²SCAN with the channel's inner planes held. The barriers use this stack's line-up, HSE06 edges for the channel, and dielectric-dependent PBE0 edges for the vibrating glass. The channel is two mirrored halves, whose backs are capped with hydrogen and face each other across a gap.", "check_against_measurements": {"summary": "Barriers for holes were compared with 18 photoemission values from three groups, mostly of simple oxides on GaN. A change of insulator within one group's values was 0.63 eV off, against 1.03 eV for predicting no change, but among the metal oxides alone it was hardly better than predicting no change. Barriers for electrons failed the same check (1.6 eV off, no better than no change), and oxynitrides, the interface's own dipole and the other properties are unchecked.", "properties": {"barrier for holes": {"bar": "missed, with an error in a change of 0.63 eV, where 0.5 was allowed and predicting no change gives 1.03", "least_change_taken_as_resolved": "0.65 eV"}}, "failed": {"barrier for electrons": "an error in a change of 1.63 eV, against a bar of 0.50 and 1.60 for predicting no change"}}, "known_limit": "Against 12 measured cases on GaN and SiC, ten of this method's conduction edges were within about 0.8 eV, as often high as low. MgO's was about 3 eV too low, and that of an oxide of Al and Ti 1.5 eV too high. So a change in the barrier for electrons between insulators was no better than predicting none.", "caveats": ["By our own rule, a cell is partly crystallised if its cations' strongest Bragg peak is over half a perfect crystal's. Glassy ones have 0.15 to 0.4 of it, and some lie between.", "The hybrid's gaps of these glasses can miss those of real films by about 2 eV either way. Silica's is 9.9 eV against a measured 8.9 (Afanas'ev and Stesmans, 2000), and MgO's barriers on GaN are 2.3 eV for holes and 0.1 for electrons, against a measured 1.2 and 2.8 (Supardan and colleagues, 2019)."], "quench_ps": 13.8, "partly_crystallised": false, "strongest_bragg_peak_of_the_cations": 0.4, "barriers_ev": {"electrons": 0.563, "holes": 0.149}, "r2scan_gap_at_one_k_point_ev": 1.886, "largest_force_left_ev_angstrom": 0.263, "structure_from_learned_potential": {"lattice_angstrom": [[9.567, 5.524, 0.0], [-9.567, 5.524, 0.0], [0.0, 0.0, 53.895]], "sites_fractional": [["Ga", 0.9939, 0.4984, 0.5224], ["Ga", 0.1735, 0.8367, 0.5218], ["Ga", 0.9863, 0.9894, 0.5227], ["Ga", 0.1687, 0.3419, 0.5228], ["Ga", 0.3336, 0.6689, 0.513], ["Ga", 0.3253, 0.1704, 0.5228], ["Ga", 0.5076, 0.5229, 0.5184], ["Ga", 0.6545, 0.8146, 0.5192], ["Ga", 0.5017, 0.0048, 0.5227], ["Ga", 0.6584, 0.3421, 0.5228], ["Ga", 0.8394, 0.6663, 0.5113], ["Ga", 0.8311, 0.1655, 0.5236], ["N", 0.1639, 0.6655, 0.5088], ["N", 0.3357, 0.007, 0.5097], ["N", 0.1549, 0.1643, 0.5108], ["N", 0.3331, 0.5021, 0.5071], ["N", 0.4998, 0.8378, 0.508], ["N", 0.4912, 0.3414, 0.5097], ["N", 0.6764, 0.6688, 0.5047], ["N", 0.8209, 0.992, 0.5099], ["N", 0.6663, 0.1744, 0.5109], ["N", 0.8305, 0.4955, 0.5076], ["N", 0.0068, 0.8353, 0.5084], ["N", 0.9982, 0.3338, 0.5102], ["Ga", 0.1637, 0.6662, 0.4719], ["Ga", 0.3346, 0.0019, 0.4733], ["Ga", 0.1654, 0.1666, 0.4737], ["Ga", 0.3322, 0.4972, 0.471], ["Ga", 0.5019, 0.8366, 0.4714], ["Ga", 0.4989, 0.3332, 0.4731], ["Ga", 0.6662, 0.6668, 0.4695], ["Ga", 0.8325, 0.0002, 0.4732], ["Ga", 0.6672, 0.1679, 0.4739], ["Ga", 0.8326, 0.496, 0.4714], ["Ga", 0.004, 0.8373, 0.4716], ["Ga", 0.9995, 0.3326, 0.4736], ["N", 0.0, 0.5, 0.4605], ["N", 0.1667, 0.8333, 0.4605], ["N", 0.0, 0.0, 0.4605], ["N", 0.1667, 0.3333, 0.4605], ["N", 0.3333, 0.6667, 0.4605], ["N", 0.3333, 0.1667, 0.4605], ["N", 0.5, 0.5, 0.4605], ["N", 0.6667, 0.8333, 0.4605], ["N", 0.5, 0.0, 0.4605], ["N", 0.6667, 0.3333, 0.4605], ["N", 0.8333, 0.6667, 0.4605], ["N", 0.8333, 0.1667, 0.4605], ["Ga", 0.0, 0.5, 0.4242], ["Ga", 0.1667, 0.8333, 0.4242], ["Ga", 0.0, 0.0, 0.4242], ["Ga", 0.1667, 0.3333, 0.4242], ["Ga", 0.3333, 0.6667, 0.4242], ["Ga", 0.3333, 0.1667, 0.4242], ["Ga", 0.5, 0.5, 0.4242], ["Ga", 0.6667, 0.8333, 0.4242], ["Ga", 0.5, 0.0, 0.4242], ["Ga", 0.6667, 0.3333, 0.4242], ["Ga", 0.8333, 0.6667, 0.4242], ["Ga", 0.8333, 0.1667, 0.4242], ["N", 0.1667, 0.6667, 0.4123], ["N", 0.3333, 1.0, 0.4123], ["N", 0.1667, 0.1667, 0.4123], ["N", 0.3333, 0.5, 0.4123], ["N", 0.5, 0.8333, 0.4123], ["N", 0.5, 0.3333, 0.4123], ["N", 0.6667, 0.6667, 0.4123], ["N", 0.8333, 1.0, 0.4123], ["N", 0.6667, 0.1667, 0.4123], ["N", 0.8333, 0.5, 0.4123], ["N", 0.0, 0.8333, 0.4123], ["N", 1.0, 0.3333, 0.4123], ["Ga", 0.1667, 0.6667, 0.376], ["Ga", 0.3333, 1.0, 0.376], ["Ga", 0.1667, 0.1667, 0.376], ["Ga", 0.3333, 0.5, 0.376], ["Ga", 0.5, 0.8333, 0.376], ["Ga", 0.5, 0.3333, 0.376], ["Ga", 0.6667, 0.6667, 0.376], ["Ga", 0.8333, 1.0, 0.376], ["Ga", 0.6667, 0.1667, 0.376], ["Ga", 0.8333, 0.5, 0.376], ["Ga", 0.0, 0.8333, 0.376], ["Ga", 1.0, 0.3333, 0.376], ["N", 0.0, 0.5, 0.3642], ["N", 0.1667, 0.8333, 0.3642], ["N", 0.0, 0.0, 0.3642], ["N", 0.1667, 0.3333, 0.3642], ["N", 0.3333, 0.6667, 0.3642], ["N", 0.3333, 0.1667, 0.3642], ["N", 0.5, 0.5, 0.3642], ["N", 0.6667, 0.8333, 0.3642], ["N", 0.5, 0.0, 0.3642], ["N", 0.6667, 0.3333, 0.3642], ["N", 0.8333, 0.6667, 0.3642], ["N", 0.8333, 0.1667, 0.3642], ["Ga", 0.0, 0.5, 0.3278], ["Ga", 0.1667, 0.8333, 0.3278], ["Ga", 0.0, 0.0, 0.3278], ["Ga", 0.1667, 0.3333, 0.3278], ["Ga", 0.3333, 0.6667, 0.3278], ["Ga", 0.3333, 0.1667, 0.3278], ["Ga", 0.5, 0.5, 0.3278], ["Ga", 0.6667, 0.8333, 0.3278], ["Ga", 0.5, 0.0, 0.3278], ["Ga", 0.6667, 0.3333, 0.3278], ["Ga", 0.8333, 0.6667, 0.3278], ["Ga", 0.8333, 0.1667, 0.3278], ["N", 0.1667, 0.6667, 0.316], ["N", 0.3333, 1.0, 0.316], ["N", 0.1667, 0.1667, 0.316], ["N", 0.3333, 0.5, 0.316], ["N", 0.5, 0.8333, 0.316], ["N", 0.5, 0.3333, 0.316], ["N", 0.6667, 0.6667, 0.316], ["N", 0.8333, 1.0, 0.316], ["N", 0.6667, 0.1667, 0.316], ["N", 0.8333, 0.5, 0.316], ["N", 0.0, 0.8333, 0.316], ["N", 1.0, 0.3333, 0.316], ["H", 0.3333, 1.0, 0.297], ["H", 0.1667, 0.1667, 0.297], ["H", 0.3333, 0.5, 0.297], ["H", 0.5, 0.8333, 0.297], ["H", 0.6667, 0.6667, 0.297], ["H", 0.6667, 0.1667, 0.297], ["H", 0.8333, 0.5, 0.297], ["H", 0.0, 0.8333, 0.297], ["H", 1.0, 0.3333, 0.297], ["Ga", 0.9979, 0.5014, 0.0054], ["Ga", 0.1674, 0.8229, 0.9989], ["Ga", 0.9929, 0.9863, 0.002], ["Ga", 0.1611, 0.3322, 0.9974], ["Ga", 0.3448, 0.6659, 0.9982], ["Ga", 0.3348, 0.167, 0.9968], ["Ga", 0.5139, 0.5071, 0.9964], ["Ga", 0.6791, 0.8569, 0.0014], ["Ga", 0.5057, 0.9986, 0.0056], ["Ga", 0.6724, 0.3356, 0.9969], ["Ga", 0.8405, 0.6968, 0.9995], ["Ga", 0.815, 0.1481, 0.0018], ["N", 0.1735, 0.6601, 0.012], ["N", 0.3342, 0.9966, 0.0102], ["N", 0.1639, 0.1634, 0.0095], ["N", 0.3367, 0.4946, 0.0098], ["N", 0.5019, 0.8319, 0.0136], ["N", 0.5046, 0.3344, 0.0097], ["N", 0.6673, 0.6781, 0.0115], ["N", 0.8445, 0.0065, 0.0156], ["N", 0.6646, 0.1712, 0.0136], ["N", 0.8338, 0.5134, 0.0094], ["N", 0.014, 0.8342, 0.0142], ["N", 0.9882, 0.3266, 0.0107], ["Ga", 0.1696, 0.6679, 0.0485], ["Ga", 0.3317, 0.0001, 0.0478], ["Ga", 0.1665, 0.1665, 0.047], ["Ga", 0.3346, 0.4991, 0.0467], ["Ga", 0.4998, 0.8313, 0.0493], ["Ga", 0.5004, 0.3337, 0.0465], ["Ga", 0.6657, 0.6671, 0.0478], ["Ga", 0.8344, 0.0001, 0.0503], ["Ga", 0.6673, 0.1688, 0.0494], ["Ga", 0.8312, 0.5018, 0.0478], ["Ga", 0.0014, 0.833, 0.0493], ["Ga", 0.9994, 0.331, 0.0482], ["N", 0.0, 0.5, 0.0601], ["N", 0.1667, 0.8333, 0.0601], ["N", 0.0, 0.0, 0.0601], ["N", 0.1667, 0.3333, 0.0601], ["N", 0.3333, 0.6667, 0.0601], ["N", 0.3333, 0.1667, 0.0601], ["N", 0.5, 0.5, 0.0601], ["N", 0.6667, 0.8333, 0.0601], ["N", 0.5, 0.0, 0.0601], ["N", 0.6667, 0.3333, 0.0601], ["N", 0.8333, 0.6667, 0.0601], ["N", 0.8333, 0.1667, 0.0601], ["Ga", 0.0, 0.5, 0.0964], ["Ga", 0.1667, 0.8333, 0.0964], ["Ga", 0.0, 0.0, 0.0964], ["Ga", 0.1667, 0.3333, 0.0964], ["Ga", 0.3333, 0.6667, 0.0964], ["Ga", 0.3333, 0.1667, 0.0964], ["Ga", 0.5, 0.5, 0.0964], ["Ga", 0.6667, 0.8333, 0.0964], ["Ga", 0.5, 0.0, 0.0964], ["Ga", 0.6667, 0.3333, 0.0964], ["Ga", 0.8333, 0.6667, 0.0964], ["Ga", 0.8333, 0.1667, 0.0964], ["N", 0.1667, 0.6667, 0.1083], ["N", 0.3333, 1.0, 0.1083], ["N", 0.1667, 0.1667, 0.1083], ["N", 0.3333, 0.5, 0.1083], ["N", 0.5, 0.8333, 0.1083], ["N", 0.5, 0.3333, 0.1083], ["N", 0.6667, 0.6667, 0.1083], ["N", 0.8333, 1.0, 0.1083], ["N", 0.6667, 0.1667, 0.1083], ["N", 0.8333, 0.5, 0.1083], ["N", 0.0, 0.8333, 0.1083], ["N", 1.0, 0.3333, 0.1083], ["Ga", 0.1667, 0.6667, 0.1446], ["Ga", 0.3333, 1.0, 0.1446], ["Ga", 0.1667, 0.1667, 0.1446], ["Ga", 0.3333, 0.5, 0.1446], ["Ga", 0.5, 0.8333, 0.1446], ["Ga", 0.5, 0.3333, 0.1446], ["Ga", 0.6667, 0.6667, 0.1446], ["Ga", 0.8333, 1.0, 0.1446], ["Ga", 0.6667, 0.1667, 0.1446], ["Ga", 0.8333, 0.5, 0.1446], ["Ga", 0.0, 0.8333, 0.1446], ["Ga", 1.0, 0.3333, 0.1446], ["N", 0.0, 0.5, 0.1564], ["N", 0.1667, 0.8333, 0.1564], ["N", 0.0, 0.0, 0.1564], ["N", 0.1667, 0.3333, 0.1564], ["N", 0.3333, 0.6667, 0.1564], ["N", 0.3333, 0.1667, 0.1564], ["N", 0.5, 0.5, 0.1564], ["N", 0.6667, 0.8333, 0.1564], ["N", 0.5, 0.0, 0.1564], ["N", 0.6667, 0.3333, 0.1564], ["N", 0.8333, 0.6667, 0.1564], ["N", 0.8333, 0.1667, 0.1564], ["Ga", 0.0, 0.5, 0.1928], ["Ga", 0.1667, 0.8333, 0.1928], ["Ga", 0.0, 0.0, 0.1928], ["Ga", 0.1667, 0.3333, 0.1928], ["Ga", 0.3333, 0.6667, 0.1928], ["Ga", 0.3333, 0.1667, 0.1928], ["Ga", 0.5, 0.5, 0.1928], ["Ga", 0.6667, 0.8333, 0.1928], ["Ga", 0.5, 0.0, 0.1928], ["Ga", 0.6667, 0.3333, 0.1928], ["Ga", 0.8333, 0.6667, 0.1928], ["Ga", 0.8333, 0.1667, 0.1928], ["N", 0.1667, 0.6667, 0.2046], ["N", 0.3333, 1.0, 0.2046], ["N", 0.1667, 0.1667, 0.2046], ["N", 0.3333, 0.5, 0.2046], ["N", 0.5, 0.8333, 0.2046], ["N", 0.5, 0.3333, 0.2046], ["N", 0.6667, 0.6667, 0.2046], ["N", 0.8333, 1.0, 0.2046], ["N", 0.6667, 0.1667, 0.2046], ["N", 0.8333, 0.5, 0.2046], ["N", 0.0, 0.8333, 0.2046], ["N", 1.0, 0.3333, 0.2046], ["H", 0.3333, 1.0, 0.2236], ["H", 0.1667, 0.1667, 0.2236], ["H", 0.3333, 0.5, 0.2236], ["H", 0.5, 0.8333, 0.2236], ["H", 0.6667, 0.6667, 0.2236], ["H", 0.6667, 0.1667, 0.2236], ["H", 0.8333, 0.5, 0.2236], ["H", 0.0, 0.8333, 0.2236], ["H", 1.0, 0.3333, 0.2236], ["O", 0.6375, 0.7739, 0.7307], ["O", 0.3259, 0.3683, 0.8479], ["Ba", 0.6706, 0.7277, 0.6375], ["Ba", 0.6612, 0.9051, 0.5786], ["O", 0.2906, 0.3132, 0.7807], ["Ba", 0.3542, 0.1992, 0.8773], ["O", 0.8758, 0.8521, 0.9759], ["O", 0.6585, 0.5334, 0.7779], ["O", 0.7264, 0.5202, 0.6174], ["O", 0.7291, 0.0427, 0.9094], ["O", 0.5276, 0.2967, 0.6736], ["Ba", 0.2114, 0.6082, 0.5779], ["O", 0.7011, 0.0059, 0.9765], ["O", 0.9779, 0.5218, 0.5553], ["Ba", 0.2785, 0.2347, 0.6899], ["O", 0.3866, 0.6999, 0.9656], ["O", 0.8421, 0.1559, 0.5574], ["O", 0.554, 0.6707, 0.5452], ["O", 0.3133, 0.172, 0.557], ["O", 0.983, 0.4813, 0.9193], ["Ba", 0.8365, 0.9932, 0.7029], ["Ba", 0.8958, 0.2473, 0.9417], ["O", 0.3591, 0.8816, 0.7226], ["Ba", 0.0163, 0.419, 0.6989], ["Ba", 0.3324, 0.3762, 0.9379], ["La", 0.3464, 0.0163, 0.5805], ["O", 0.3452, 0.9177, 0.7802], ["O", 0.7879, 0.156, 0.7309], ["Ba", 0.4518, 0.8306, 0.8866], ["O", 0.8389, 0.4101, 0.6668], ["Ba", 0.1249, 0.1534, 0.8231], ["O", 0.1616, 0.8554, 0.6091], ["O", 0.9456, 0.5773, 0.73], ["O", 0.9244, 0.1581, 0.8509], ["O", 0.851, 0.9928, 0.6143], ["Ba", 0.0819, 0.9953, 0.6379], ["Ba", 0.4736, 0.5148, 0.8099], ["Ba", 0.5651, 0.9302, 0.7563], ["O", 0.2417, 0.5164, 0.7304], ["Ba", 0.7317, 0.0192, 0.8185], ["Ba", 0.7905, 0.3247, 0.5822], ["O", 0.5017, 0.982, 0.5564], ["Ba", 0.7489, 0.3957, 0.7556], ["Ba", 0.8255, 0.1647, 0.6436], ["O", 0.1282, 0.7717, 0.9666], ["O", 0.632, 0.9604, 0.6718], ["Ba", 0.2611, 0.4717, 0.6386], ["Ba", 0.7944, 0.7921, 0.7694], ["Ba", 0.9318, 0.0119, 0.8873], ["Ba", 0.0786, 0.7654, 0.8803], ["Ba", 0.3174, 0.1028, 0.7567], ["Ba", 0.6591, 0.7892, 0.942], ["Ba", 0.459, 0.4275, 0.5756], ["Ba", 0.7069, 0.5244, 0.6906], ["Ba", 0.4329, 0.7105, 0.6968], ["O", 0.1626, 0.1741, 0.9069], ["Ba", 0.5004, 0.0971, 0.9405], ["O", 0.1305, 0.3423, 0.9645], ["Ba", 0.0522, 0.2197, 0.7552], ["O", 0.266, 0.0198, 0.669], ["La", 0.9639, 0.5861, 0.6401], ["O", 0.0355, 0.2133, 0.6718], ["O", 0.1825, 0.8271, 0.5554], ["O", 0.5722, 0.5343, 0.9637], ["O", 0.5956, 0.7854, 0.7942], ["O", 0.5494, 0.0247, 0.8511], ["La", 0.5302, 0.31, 0.6334], ["O", 0.8605, 0.7806, 0.9146], ["Ba", 0.0917, 0.9446, 0.9412], ["O", 0.9415, 0.9321, 0.5551], ["O", 0.1712, 0.6479, 0.6666], ["La", 0.2033, 0.6485, 0.9377], ["O", 0.5241, 0.3027, 0.7314], ["O", 0.4361, 0.7025, 0.6125], ["O", 0.3388, 0.5916, 0.9107], ["O", 0.5806, 0.2752, 0.9072], ["O", 0.716, 0.3097, 0.9653], ["O", 0.3208, 0.2873, 0.6165], ["Ba", 0.1919, 0.6875, 0.7525], ["O", 0.0282, 0.4592, 0.6128], ["Ba", 0.9455, 0.7268, 0.5759], ["Ba", 0.183, 0.4466, 0.8732], ["O", 0.6494, 0.3906, 0.5549], ["O", 0.2715, 0.8595, 0.9137], ["O", 0.1694, 0.9802, 0.8522], ["Ba", 0.7336, 0.2128, 0.8771], ["Ba", 0.4565, 0.4883, 0.746], ["Ba", 0.7588, 0.5039, 0.9311], ["O", 0.3281, 0.153, 0.9631], ["O", 0.2331, 0.6915, 0.859], ["O", 0.2128, 0.3946, 0.5554], ["O", 0.5282, 0.12, 0.6129], ["Ba", 0.3231, 0.8967, 0.8269], ["O", 0.1156, 0.0708, 0.7274], ["Ba", 0.1184, 0.8251, 0.6974], ["O", 0.9263, 0.0498, 0.7894], ["Ba", 0.5527, 0.1182, 0.6984], ["Ba", 0.3788, 0.8792, 0.6404], ["Ba", 0.0585, 0.1613, 0.5791], ["O", 0.4864, 0.5541, 0.6688], ["O", 0.9074, 0.7519, 0.6633]]}, "structure_after_r2scan": {"lattice_angstrom": [[9.567, 5.524, 0.0], [-9.567, 5.524, 0.0], [0.0, 0.0, 53.895]], "sites_fractional": [["Ga", 0.9931, 0.4954, 0.5225], ["Ga", 0.1717, 0.8335, 0.522], ["Ga", 0.9877, 0.9877, 0.5228], ["Ga", 0.1671, 0.338, 0.5231], ["Ga", 0.3348, 0.6676, 0.5145], ["Ga", 0.3255, 0.1678, 0.5227], ["Ga", 0.5073, 0.5209, 0.5191], ["Ga", 0.6549, 0.8148, 0.5199], ["Ga", 0.5001, 0.0034, 0.5229], ["Ga", 0.6588, 0.3427, 0.5229], ["Ga", 0.8379, 0.6652, 0.5122], ["Ga", 0.8296, 0.1623, 0.5239], ["N", 0.1642, 0.6629, 0.509], ["N", 0.3341, 0.004, 0.5096], ["N", 0.1554, 0.1627, 0.5106], ["N", 0.3327, 0.5003, 0.5075], ["N", 0.5, 0.837, 0.5082], ["N", 0.491, 0.34, 0.5097], ["N", 0.6752, 0.6679, 0.505], ["N", 0.8219, 0.9907, 0.51], ["N", 0.6655, 0.1734, 0.511], ["N", 0.8308, 0.4954, 0.5076], ["N", 0.0059, 0.8331, 0.5082], ["N", 0.9971, 0.3309, 0.5101], ["Ga", 0.1642, 0.666, 0.4724], ["Ga", 0.3343, 0.0015, 0.4735], ["Ga", 0.1652, 0.1664, 0.4739], ["Ga", 0.3322, 0.4976, 0.4716], ["Ga", 0.5016, 0.8364, 0.4719], ["Ga", 0.4985, 0.3333, 0.4733], ["Ga", 0.6663, 0.6668, 0.4699], ["Ga", 0.8324, 0.9998, 0.4736], ["Ga", 0.6671, 0.1679, 0.4742], ["Ga", 0.8327, 0.4963, 0.4717], ["Ga", 0.0035, 0.8366, 0.4719], ["Ga", 0.9995, 0.3323, 0.4738], ["N", 0.0, 0.5, 0.4605], ["N", 0.1667, 0.8333, 0.4605], ["N", 0.0, 0.0, 0.4605], ["N", 0.1667, 0.3333, 0.4605], ["N", 0.3333, 0.6667, 0.4605], ["N", 0.3333, 0.1667, 0.4605], ["N", 0.5, 0.5, 0.4605], ["N", 0.6667, 0.8333, 0.4605], ["N", 0.5, 0.0, 0.4605], ["N", 0.6667, 0.3333, 0.4605], ["N", 0.8333, 0.6667, 0.4605], ["N", 0.8333, 0.1667, 0.4605], ["Ga", 0.0, 0.5, 0.4242], ["Ga", 0.1667, 0.8333, 0.4242], ["Ga", 0.0, 0.0, 0.4242], ["Ga", 0.1667, 0.3333, 0.4242], ["Ga", 0.3333, 0.6667, 0.4242], ["Ga", 0.3333, 0.1667, 0.4242], ["Ga", 0.5, 0.5, 0.4242], ["Ga", 0.6667, 0.8333, 0.4242], ["Ga", 0.5, 0.0, 0.4242], ["Ga", 0.6667, 0.3333, 0.4242], ["Ga", 0.8333, 0.6667, 0.4242], ["Ga", 0.8333, 0.1667, 0.4242], ["N", 0.1667, 0.6667, 0.4123], ["N", 0.3333, 1.0, 0.4123], ["N", 0.1667, 0.1667, 0.4123], ["N", 0.3333, 0.5, 0.4123], ["N", 0.5, 0.8333, 0.4123], ["N", 0.5, 0.3333, 0.4123], ["N", 0.6667, 0.6667, 0.4123], ["N", 0.8333, 1.0, 0.4123], ["N", 0.6667, 0.1667, 0.4123], ["N", 0.8333, 0.5, 0.4123], ["N", 0.0, 0.8333, 0.4123], ["N", 1.0, 0.3333, 0.4123], ["Ga", 0.1667, 0.6667, 0.376], ["Ga", 0.3333, 1.0, 0.376], ["Ga", 0.1667, 0.1667, 0.376], ["Ga", 0.3333, 0.5, 0.376], ["Ga", 0.5, 0.8333, 0.376], ["Ga", 0.5, 0.3333, 0.376], ["Ga", 0.6667, 0.6667, 0.376], ["Ga", 0.8333, 1.0, 0.376], ["Ga", 0.6667, 0.1667, 0.376], ["Ga", 0.8333, 0.5, 0.376], ["Ga", 0.0, 0.8333, 0.376], ["Ga", 1.0, 0.3333, 0.376], ["N", 0.0, 0.5, 0.3642], ["N", 0.1667, 0.8333, 0.3642], ["N", 0.0, 0.0, 0.3642], ["N", 0.1667, 0.3333, 0.3642], ["N", 0.3333, 0.6667, 0.3642], ["N", 0.3333, 0.1667, 0.3642], ["N", 0.5, 0.5, 0.3642], ["N", 0.6667, 0.8333, 0.3642], ["N", 0.5, 0.0, 0.3642], ["N", 0.6667, 0.3333, 0.3642], ["N", 0.8333, 0.6667, 0.3642], ["N", 0.8333, 0.1667, 0.3642], ["Ga", 0.0, 0.5, 0.3278], ["Ga", 0.1667, 0.8333, 0.3278], ["Ga", 0.0, 0.0, 0.3278], ["Ga", 0.1667, 0.3333, 0.3278], ["Ga", 0.3333, 0.6667, 0.3278], ["Ga", 0.3333, 0.1667, 0.3278], ["Ga", 0.5, 0.5, 0.3278], ["Ga", 0.6667, 0.8333, 0.3278], ["Ga", 0.5, 0.0, 0.3278], ["Ga", 0.6667, 0.3333, 0.3278], ["Ga", 0.8333, 0.6667, 0.3278], ["Ga", 0.8333, 0.1667, 0.3278], ["N", 0.1667, 0.6667, 0.316], ["N", 0.3333, 1.0, 0.316], ["N", 0.1667, 0.1667, 0.316], ["N", 0.3333, 0.5, 0.316], ["N", 0.5, 0.8333, 0.316], ["N", 0.5, 0.3333, 0.316], ["N", 0.6667, 0.6667, 0.316], ["N", 0.8333, 1.0, 0.316], ["N", 0.6667, 0.1667, 0.316], ["N", 0.8333, 0.5, 0.316], ["N", 0.0, 0.8333, 0.316], ["N", 1.0, 0.3333, 0.316], ["H", 0.3333, 1.0, 0.297], ["H", 0.1667, 0.1667, 0.297], ["H", 0.3333, 0.5, 0.297], ["H", 0.5, 0.8333, 0.297], ["H", 0.6667, 0.6667, 0.297], ["H", 0.6667, 0.1667, 0.297], ["H", 0.8333, 0.5, 0.297], ["H", 0.0, 0.8333, 0.297], ["H", 1.0, 0.3333, 0.297], ["Ga", 0.0019, 0.5156, 0.0012], ["Ga", 0.1619, 0.8122, 0.9998], ["Ga", 0.9925, 0.9884, 0.0015], ["Ga", 0.1605, 0.3373, 0.9969], ["Ga", 0.3465, 0.6684, 0.9989], ["Ga", 0.3312, 0.1591, 0.9967], ["Ga", 0.511, 0.5027, 0.9964], ["Ga", 0.6796, 0.855, 0.0017], ["Ga", 0.5132, 0.9957, 0.0036], ["Ga", 0.6708, 0.3323, 0.9974], ["Ga", 0.8431, 0.6942, 0.9991], ["Ga", 0.8151, 0.1542, 0.0022], ["N", 0.1776, 0.6597, 0.0135], ["N", 0.3351, 0.9894, 0.0093], ["N", 0.1634, 0.166, 0.009], ["N", 0.3372, 0.4953, 0.0099], ["N", 0.5043, 0.8295, 0.0142], ["N", 0.5007, 0.3295, 0.0096], ["N", 0.6686, 0.6756, 0.0111], ["N", 0.8444, 0.0092, 0.0151], ["N", 0.663, 0.1708, 0.0144], ["N", 0.8314, 0.5116, 0.0097], ["N", 0.0139, 0.8368, 0.0141], ["N", 0.9887, 0.3347, 0.0097], ["Ga", 0.1689, 0.6662, 0.0489], ["Ga", 0.3326, 0.9987, 0.0471], ["Ga", 0.1665, 0.1671, 0.0467], ["Ga", 0.3346, 0.4995, 0.0466], ["Ga", 0.4997, 0.8317, 0.0494], ["Ga", 0.5001, 0.333, 0.0464], ["Ga", 0.6659, 0.6669, 0.0475], ["Ga", 0.8345, 0.0006, 0.05], ["Ga", 0.6663, 0.1682, 0.0495], ["Ga", 0.832, 0.5015, 0.0473], ["Ga", 0.0013, 0.8333, 0.0491], ["Ga", 0.999, 0.3333, 0.0473], ["N", 0.0, 0.5, 0.0601], ["N", 0.1667, 0.8333, 0.0601], ["N", 0.0, 0.0, 0.0601], ["N", 0.1667, 0.3333, 0.0601], ["N", 0.3333, 0.6667, 0.0601], ["N", 0.3333, 0.1667, 0.0601], ["N", 0.5, 0.5, 0.0601], ["N", 0.6667, 0.8333, 0.0601], ["N", 0.5, 0.0, 0.0601], ["N", 0.6667, 0.3333, 0.0601], ["N", 0.8333, 0.6667, 0.0601], ["N", 0.8333, 0.1667, 0.0601], ["Ga", 0.0, 0.5, 0.0964], ["Ga", 0.1667, 0.8333, 0.0964], ["Ga", 0.0, 0.0, 0.0964], ["Ga", 0.1667, 0.3333, 0.0964], ["Ga", 0.3333, 0.6667, 0.0964], ["Ga", 0.3333, 0.1667, 0.0964], ["Ga", 0.5, 0.5, 0.0964], ["Ga", 0.6667, 0.8333, 0.0964], ["Ga", 0.5, 0.0, 0.0964], ["Ga", 0.6667, 0.3333, 0.0964], ["Ga", 0.8333, 0.6667, 0.0964], ["Ga", 0.8333, 0.1667, 0.0964], ["N", 0.1667, 0.6667, 0.1083], ["N", 0.3333, 1.0, 0.1083], ["N", 0.1667, 0.1667, 0.1083], ["N", 0.3333, 0.5, 0.1083], ["N", 0.5, 0.8333, 0.1083], ["N", 0.5, 0.3333, 0.1083], ["N", 0.6667, 0.6667, 0.1083], ["N", 0.8333, 1.0, 0.1083], ["N", 0.6667, 0.1667, 0.1083], ["N", 0.8333, 0.5, 0.1083], ["N", 0.0, 0.8333, 0.1083], ["N", 1.0, 0.3333, 0.1083], ["Ga", 0.1667, 0.6667, 0.1446], ["Ga", 0.3333, 1.0, 0.1446], ["Ga", 0.1667, 0.1667, 0.1446], ["Ga", 0.3333, 0.5, 0.1446], ["Ga", 0.5, 0.8333, 0.1446], ["Ga", 0.5, 0.3333, 0.1446], ["Ga", 0.6667, 0.6667, 0.1446], ["Ga", 0.8333, 1.0, 0.1446], ["Ga", 0.6667, 0.1667, 0.1446], ["Ga", 0.8333, 0.5, 0.1446], ["Ga", 0.0, 0.8333, 0.1446], ["Ga", 1.0, 0.3333, 0.1446], ["N", 0.0, 0.5, 0.1564], ["N", 0.1667, 0.8333, 0.1564], ["N", 0.0, 0.0, 0.1564], ["N", 0.1667, 0.3333, 0.1564], ["N", 0.3333, 0.6667, 0.1564], ["N", 0.3333, 0.1667, 0.1564], ["N", 0.5, 0.5, 0.1564], ["N", 0.6667, 0.8333, 0.1564], ["N", 0.5, 0.0, 0.1564], ["N", 0.6667, 0.3333, 0.1564], ["N", 0.8333, 0.6667, 0.1564], ["N", 0.8333, 0.1667, 0.1564], ["Ga", 0.0, 0.5, 0.1928], ["Ga", 0.1667, 0.8333, 0.1928], ["Ga", 0.0, 0.0, 0.1928], ["Ga", 0.1667, 0.3333, 0.1928], ["Ga", 0.3333, 0.6667, 0.1928], ["Ga", 0.3333, 0.1667, 0.1928], ["Ga", 0.5, 0.5, 0.1928], ["Ga", 0.6667, 0.8333, 0.1928], ["Ga", 0.5, 0.0, 0.1928], ["Ga", 0.6667, 0.3333, 0.1928], ["Ga", 0.8333, 0.6667, 0.1928], ["Ga", 0.8333, 0.1667, 0.1928], ["N", 0.1667, 0.6667, 0.2046], ["N", 0.3333, 1.0, 0.2046], ["N", 0.1667, 0.1667, 0.2046], ["N", 0.3333, 0.5, 0.2046], ["N", 0.5, 0.8333, 0.2046], ["N", 0.5, 0.3333, 0.2046], ["N", 0.6667, 0.6667, 0.2046], ["N", 0.8333, 1.0, 0.2046], ["N", 0.6667, 0.1667, 0.2046], ["N", 0.8333, 0.5, 0.2046], ["N", 0.0, 0.8333, 0.2046], ["N", 1.0, 0.3333, 0.2046], ["H", 0.3333, 1.0, 0.2236], ["H", 0.1667, 0.1667, 0.2236], ["H", 0.3333, 0.5, 0.2236], ["H", 0.5, 0.8333, 0.2236], ["H", 0.6667, 0.6667, 0.2236], ["H", 0.6667, 0.1667, 0.2236], ["H", 0.8333, 0.5, 0.2236], ["H", 0.0, 0.8333, 0.2236], ["H", 1.0, 0.3333, 0.2236], ["O", 0.6123, 0.7348, 0.7328], ["O", 0.2946, 0.3147, 0.8505], ["Ba", 0.65, 0.702, 0.6387], ["Ba", 0.6371, 0.8903, 0.581], ["O", 0.2586, 0.2647, 0.7829], ["Ba", 0.3211, 0.1462, 0.8792], ["O", 0.8723, 0.854, 0.9757], ["O", 0.6335, 0.4852, 0.7804], ["O", 0.7104, 0.4991, 0.6181], ["O", 0.7011, 0.0011, 0.9121], ["O", 0.4951, 0.2532, 0.673], ["Ba", 0.1967, 0.5921, 0.5799], ["O", 0.6823, 0.0057, 0.9779], ["O", 0.9705, 0.5098, 0.5553], ["Ba", 0.25, 0.1943, 0.6914], ["O", 0.38, 0.7139, 0.9662], ["O", 0.8338, 0.1462, 0.5574], ["O", 0.5497, 0.6701, 0.5454], ["O", 0.3148, 0.1673, 0.5566], ["O", 0.9617, 0.4439, 0.9171], ["Ba", 0.8066, 0.9572, 0.7048], ["Ba", 0.8847, 0.219, 0.941], ["O", 0.3369, 0.8436, 0.7249], ["Ba", 0.9996, 0.3906, 0.6997], ["Ba", 0.321, 0.3402, 0.9376], ["La", 0.3314, 0.0036, 0.581], ["O", 0.3227, 0.883, 0.7829], ["O", 0.7485, 0.1148, 0.733], ["Ba", 0.4192, 0.789, 0.8882], ["O", 0.8141, 0.3762, 0.6674], ["Ba", 0.0934, 0.1132, 0.824], ["O", 0.1456, 0.8346, 0.6096], ["O", 0.935, 0.5415, 0.7322], ["O", 0.8973, 0.126, 0.8532], ["O", 0.8337, 0.9701, 0.6148], ["Ba", 0.0498, 0.9582, 0.64], ["Ba", 0.451, 0.4655, 0.8125], ["Ba", 0.5421, 0.8926, 0.7584], ["O", 0.2208, 0.4746, 0.7308], ["Ba", 0.6958, 0.9638, 0.8211], ["Ba", 0.7782, 0.3119, 0.5822], ["O", 0.4946, 0.9802, 0.5565], ["Ba", 0.7273, 0.3538, 0.7555], ["Ba", 0.801, 0.1342, 0.6454], ["O", 0.0632, 0.6919, 0.9723], ["O", 0.6106, 0.9279, 0.6735], ["Ba", 0.2451, 0.4486, 0.6392], ["Ba", 0.7676, 0.7473, 0.7719], ["Ba", 0.9134, 0.9702, 0.8869], ["Ba", 0.0373, 0.7, 0.8828], ["Ba", 0.2978, 0.0667, 0.7579], ["Ba", 0.648, 0.7743, 0.9422], ["Ba", 0.4482, 0.4186, 0.5761], ["Ba", 0.6678, 0.4809, 0.6912], ["Ba", 0.4077, 0.6759, 0.6982], ["O", 0.1312, 0.1304, 0.9101], ["Ba", 0.4924, 0.0667, 0.9423], ["O", 0.1346, 0.3594, 0.9637], ["Ba", 0.0254, 0.1785, 0.7566], ["O", 0.23, 0.9722, 0.671], ["La", 0.9412, 0.5551, 0.6419], ["O", 0.0087, 0.1723, 0.6733], ["O", 0.1745, 0.8165, 0.5553], ["O", 0.5565, 0.5195, 0.9633], ["O", 0.5684, 0.733, 0.7971], ["O", 0.5153, 0.9849, 0.8532], ["La", 0.514, 0.2861, 0.6331], ["O", 0.8482, 0.7458, 0.9156], ["Ba", 0.0769, 0.902, 0.9415], ["O", 0.9454, 0.9278, 0.5549], ["O", 0.1505, 0.608, 0.6671], ["La", 0.1824, 0.6002, 0.9399], ["O", 0.5027, 0.2738, 0.7309], ["O", 0.4198, 0.678, 0.6128], ["O", 0.313, 0.5501, 0.9125], ["O", 0.5559, 0.2383, 0.9088], ["O", 0.71, 0.2974, 0.9659], ["O", 0.3112, 0.2697, 0.6153], ["Ba", 0.1737, 0.6488, 0.7545], ["O", 0.0105, 0.4348, 0.613], ["Ba", 0.9364, 0.7146, 0.5764], ["Ba", 0.153, 0.4021, 0.8747], ["O", 0.6517, 0.3984, 0.5544], ["O", 0.2339, 0.8077, 0.9165], ["O", 0.1204, 0.9302, 0.8562], ["Ba", 0.7077, 0.1712, 0.8783], ["Ba", 0.4326, 0.4521, 0.7484], ["Ba", 0.7389, 0.4745, 0.9317], ["O", 0.3118, 0.1252, 0.9634], ["O", 0.2071, 0.6483, 0.8604], ["O", 0.2058, 0.3843, 0.5558], ["O", 0.5111, 0.0935, 0.6131], ["Ba", 0.286, 0.8563, 0.8291], ["O", 0.0916, 0.0284, 0.7288], ["Ba", 0.0806, 0.7907, 0.7012], ["O", 0.8903, 0.0084, 0.7908], ["Ba", 0.5248, 0.0805, 0.7], ["Ba", 0.3471, 0.8542, 0.6426], ["Ba", 0.0434, 0.149, 0.5808], ["O", 0.4697, 0.5254, 0.6688], ["O", 0.885, 0.7215, 0.6647]]}, "definitions": "The barrier for holes is the channel's valence edge less the insulator's, and that for electrons is the insulator's conduction edge less the channel's. By our own rule, the glass's valence edge passes over one filled level for every 20 anions, which in oxides usually puts it 0.2 to 0.7 eV under the highest, and with nitrogen can put it further. Its conduction edge passes over up to as many empty levels that are spread over fewer than ten atoms.", "run_times": ["r²SCAN and HSE06 on the channel's crystal (4 atoms): 11 s on 16 vCPUs (Intel Xeon).", "melt, quench and vibrations of the glass with PET-MAD, 6 runs (88 atoms): 1,085 to 1,331 s each on 4 vCPUs (AMD EPYC).", "r²SCAN relaxation of the glass in the DFT code, 6 runs (88 atoms): 281 to 1,366 s each on 16 vCPUs (AMD EPYC, Intel Xeon).", "levels of the glass in the DFT code, once with HSE06 and twice with dielectric-dependent PBE0, 6 runs (88 atoms): 276 to 841 s each on 16 vCPUs (AMD EPYC, Intel Xeon).", "melt and quench of the insulator on the channel with PET-MAD, 10 runs (269 atoms): 839 to 2,371 s each on 16 vCPUs (AMD EPYC).", "r²SCAN relaxation of the stack in the DFT code, 10 runs (359 atoms): 612 to 1,349 s each on 16 vCPUs (AMD EPYC, Intel Xeon)."]}